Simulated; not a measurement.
{"formula": "CaPO3", "space_group": "P2_1/c", "property": "lattice thermal conductivity", "of": {"temperature_K": 600}, "method": {"name": "the phonons' Boltzmann equation with three-phonon, four-phonon and isotope scattering, and wave-like tunnelling between branches, on forces from r²SCAN", "program": "The DFT code, phono3py 4.13 and FourPhonon 1.3, with our own scripts for the force constants", "known_error": "In our test of r²SCAN near 300 K on 7 crystals with such strongly damped phonons, it was typically a factor of 1.4 from the measured value, and mostly too low."}, "notes": ["The crystal is taken as perfectly ordered, and any mixing of its elements on one kind of site, as in a solid solution, would usually lower the conductivity, and greatly if their masses differ widely.", "The conductivity is a mean over directions, for the perfect lattice as it is at 0 K, whether or not that survives to this temperature.", "The force constants were fitted to the forces in 70 randomly displaced supercells, with Born charges found by perturbation theory with r²SCAN.", "The strongest bonds set the cubic forces' share, which says little of a loosely held atom.", "The carriers' medians are weighted by the heat that each mode carries, and that of the free path needn't be the product of the other two. These medians follow whichever modes still carry the heat, so more scattering can raise them.", "Branches are counted from the lowest at each wavevector.", "The phonons' mesh has 315 wavevectors, and a listed mode's share of the heat is that of all its equivalent wavevectors together. The modes nearest Γ also stand for the longer waves that the mesh misses, so their shares, and those of the lowest frequencies, depend on the mesh. The four-phonon rates are sampled at random, so the lifetime and share of a mode that is scattered mostly that way can be far off.", "Tunnelling between branches is in the conductivity, and is left out of the shares of the heat and of the medians.", "An element's sites are numbered in the order in which the structure lists them.", "Wavevectors q are in the reciprocal axes of the conventional cell.", "The remaining notes are on the crystal's structure and ground state.", "The gap in r²SCAN is typically 20 to 30% too narrow, by our tests."], "caution": "Some of these results are doubtful; see the notes after them.", "structure": {"cell": {"a": 5.927, "b": 5.381, "c": 10.55, "beta": 114.09}, "sites": [["Ca", "4e", 0.2104, 0.0534, 0.1851], ["P", "4e", 0.3378, 0.5775, 0.417], ["O", "4e", 0.1836, 0.6944, 0.4877], ["O", "4e", 0.1801, 0.1284, 0.8204], ["O", "4e", 0.443, 0.7523, 0.3398]], "relaxed_in": "r²SCAN", "starting_structure": "a calculated one from the Alexandria database"}, "values": {"conductivity_W_per_m_K": 2.1, "conductivity_by_axis_W_per_m_K": {"a": 2.7, "b": 1.4, "c": 2.2}, "isotopically_pure_conductivity_W_per_m_K": 2.1, "conductivity_in_100_nm_grains_W_per_m_K": 1.8, "conductivity_by_axis_within_one_100_nm_grain_W_per_m_K": {"a": 2.4, "b": 1.2, "c": 1.9}, "frequency_below_which_heat_is_carried_in_100_nm_grains_cm-1": {"50%": 61, "90%": 193}, "percent_of_heat_by_the_lowest_three_branches_in_100_nm_grains": 71, "lattice_thermal_diffusivity_mm2_per_s": 0.89, "isochoric_heat_capacity_MJ_per_m3_K": 2.37, "heat_carriers": {"median_free_path_nm": 11, "median_speed_km_per_s": 2.8, "median_lifetime_ps": 3.5, "percent_of_heat_capacity_that_carries_half_the_heat": 1.1}, "frequency_below_which_heat_is_carried_cm-1": {"50%": 56, "90%": 161}, "percent_of_heat_by_frequency_cm-1": {"0 to 50": 42, "50 to 100": 40, "100 to 150": 7, "150 to 200": 3, "200 to 250": 2, "250 to 300": 1, "300 to 350": 1, "over 350": 5}, "percent_of_heat_by_branch": {"1": 31, "2": 30, "3": 14, "4": 5, "5": 3, "6": 2, "7 to 60": 14}, "modes_that_carry_the_most_heat": [{"branch": 2, "at": "q = (0, 0, 1/5)", "equivalent_wavevectors": 2, "frequency_cm-1": 25, "speed_km_per_s": 3.6, "lifetime_ps": 24, "percent_of_heat": 2.7}, {"branch": 2, "at": "q = (1/7, 0, 0)", "equivalent_wavevectors": 2, "frequency_cm-1": 31, "speed_km_per_s": 3.6, "lifetime_ps": 18, "percent_of_heat": 2.4}, {"branch": 1, "at": "q = (0, 1/9, 1/5)", "equivalent_wavevectors": 4, "frequency_cm-1": 16, "speed_km_per_s": 2.1, "lifetime_ps": 32, "percent_of_heat": 2.1}, {"branch": 2, "at": "q = (0, 1/9, 0)", "equivalent_wavevectors": 2, "frequency_cm-1": 19, "speed_km_per_s": 2.8, "lifetime_ps": 30, "percent_of_heat": 2.0}, {"branch": 2, "at": "q = (0, 1/9, 1/5)", "equivalent_wavevectors": 4, "frequency_cm-1": 31, "speed_km_per_s": 3.2, "lifetime_ps": 13, "percent_of_heat": 2.0}, {"branch": 2, "at": "q = (1/7, 1/9, 0)", "equivalent_wavevectors": 4, "frequency_cm-1": 39, "speed_km_per_s": 3.5, "lifetime_ps": 9.0, "percent_of_heat": 1.8}, {"branch": 1, "at": "q = (1/7, 1/9, 0)", "equivalent_wavevectors": 4, "frequency_cm-1": 27, "speed_km_per_s": 3.0, "lifetime_ps": 12, "percent_of_heat": 1.7}, {"branch": 2, "at": "q = (1/7, 1/9, −1/5)", "equivalent_wavevectors": 4, "frequency_cm-1": 40, "speed_km_per_s": 3.7, "lifetime_ps": 7.3, "percent_of_heat": 1.7}], "heat_capacity_weighted_anharmonic_linewidth_percent_of_frequency": 5.2, "cubic_forces_at_classical_thermal_displacements_percent_of_harmonic": 21, "four_phonon_percent_of_heat_carrying_phonons_scattering": 21, "tunnelling_percent_of_conductivity": 21}, "ground_state": {"method": "r²SCAN", "program": "dft", "energy_above_hull_meV_per_atom": 107, "magnetic_order": "none"}, "notes_on_the_results": {"notes": ["The conductivity would be 26% higher without four-phonon scattering, and unchanged in the relaxation-time approximation.", "Our own correction for the longest sound waves, which phono3py's mesh samples poorly, gives 10% of the conductivity.", "The grains' walls are taken to scatter every phonon. The conductivity in grains includes 0.45 W/(m K) of tunnelling, which was calculated again with the walls' scattering added to the modes' widths. The values by axis within one grain include tunnelling.", "Tunnelling isn't calculated again for the mean values without four-phonon scattering and with one isotope of each element, but is held at 0.45 W/(m K).", "By the fitted force constants, the lowest optical mode at Γ is 63 cm⁻¹, with 60% of its kinetic energy on O (28% on O3 and 25% on O2), 27% on Ca and 13% on P; and the lowest mode of the waves that double the cell, at q = (0, 0, 1/2), is 39 cm⁻¹, moving the atoms mostly along b, with 42% of its kinetic energy on O (16% on O3 and 15% on O2), 35% on Ca and 23% on P. Under 40 cm⁻¹ the fit can be off by tens of cm⁻¹, and can hide a weak instability. A mode can be low because its atoms are heavy, so these shares needn't show which atom is held most loosely.", "At 600 K its phonons are strongly damped. Heat then also shifts their frequencies, which is left out, and can change the value by a third or more.", "A separate calculation of its harmonic spectrum, by frozen waves, found no imaginary mode at its own wavevectors."]}, "run_times": {"this_property": ["Drawing of randomly displaced supercells: 3 s on 4 vCPUs (AMD EPYC).", "r²SCAN single point, 60 runs: from 6 s (100 atoms, 2 k-points) to 27 s (100 atoms, 6 k-points) on 16 vCPUs, summing to 11 min.", "r²SCAN single point, 14 runs: from 13 s to 24 s (both of those: 60 atoms, 4 k-points) on 4 vCPUs, summing to 4.2 min.", "r²SCAN DFPT permittivity and Born charges with their ground state (20 atoms, 36 k-points, further k-points of its own for the field's response): 11 s on 16 vCPUs (AMD EPYC).", "phono3py and FourPhonon, phonon Boltzmann transport with three-phonon scattering and randomly sampled four-phonon processes, after a fit of force constants to given forces (20 atoms, 315 three-phonon q-points): 4.9 min on 16 vCPUs (Intel Xeon).", "Together these used 4.6 vCPU-hours."]}}